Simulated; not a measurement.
{"fragment": "P", "formula": "P", "face": "Rh(100)", "about": "Part of a network of reactions for the thermal atomic layer deposition of Rh on itself. The slab was cut from the crystal at rev-vdW-DF2's lattice (a = 3.811 Å), and is 7.6 Å thick, with its lowest 60% of atoms held. In rev-vdW-DF2 its surface energy is 14% above that of the lowest face that was tried, (111). In rev-vdW-DF2's tests of this slab with Cl, CO and an adatom, a finer k-mesh than the energies' moved an energy of adsorption by up to 0.01 eV (0.6%), a wider cell (where the site was the same) by 0.007 eV (0.4%), and more held layers by 0.02 eV (1.1%), where the percentages are of those energies' mean size.", "method": "Plane-wave PAW DFT. rev-vdW-DF2 made the structures and vibrations, from starts that learned potentials proposed, and r²SCAN+rVV10, optB88-vdW and RPBE are single points on those structures. optB88-vdW is close kin to rev-vdW-DF2, so their agreement shows little, and RPBE has no dispersion, so it binds large fragments too weakly. A star marks what is adsorbed. Each fragment is alone in its cell on a clean face, where a film that grows is crowded and rough. Energies are electronic, with no zero-point energy unless they say so. The slab is Rh80, with its lowest 48 atoms held, in a cell of 1.16 nm² by 22.5 Å, with a dipole correction. Its k-mesh is 2×2 shifted for structures and 3×3 for energies, which are extrapolated from a Gaussian smearing of 0.2 eV. Each energy had a search for lower electronic states. rev-vdW-DF2's also tested for a magnet, and the other methods have spin only where it found one. Free molecules and solids were relaxed in rev-vdW-DF2 too, in cells and meshes of their own, and each method has one cutoff for them and the slab. Atoms count as bonded within 1.22 times the sum of their covalent radii plus 0.1 Å, and hollows of different stacking aren't told apart. Wavenumbers are with the slab held still, so by the reduced mass the stretch of a bond to one of its atoms is too low, by up to about half where that atom is much the lighter.", "search": "The learned potential PET-MAD relaxed 32 starts, which were made by docking it at random sites. Another learned potential relaxed 48 more starts. DFT relaxed 1 of the proposed structures.", "known_errors": ["Against 9 binding energies of H, O and small molecules on Ru, Rh and Ir, derived from measurements, the mean absolute error was 0.33 eV (29% of the mean size) in rev-vdW-DF2, 0.49 (43%) in r²SCAN+rVV10, 0.33 (29%) in optB88-vdW and 0.29 (25%) in RPBE. In rev-vdW-DF2, all of them were too strong. RPBE's error is mostly that of NH₃ and two alkanes, which it binds too weakly or not at all. In rev-vdW-DF2, 7 differences between them of over 0.2 eV (0.61 on average) were 25% off, and 100% had the right sign. So rev-vdW-DF2 missed our pass mark (0.2 eV and 25%, with differences under 50% off and 85% right in sign). Trends between faces are barely tested. No measured case had a halogen, a precursor or a large ligand, or was on Mo or a compound.", "No measured case had B, Si, P, a bare cluster or a C–C scission, and the error in an energy of formation grows with each atom.", "A random 75 early fragments were searched again, about three times as hard and from another seed. In rev-vdW-DF2 that found a state over 0.1 eV lower (3% of a mean formation energy) in 6 of them, by at most 0.8 eV. The larger ones among them had had about 50 to 65 starts on PET-MAD, where later ones have 112."], "formation_energy_eV": {"reaction": "PH3(g) → P* + 1.5 H2(g)", "rev-vdW-DF2": -2.98, "r²SCAN+rVV10": -3.22, "optB88-vdW": -2.86, "RPBE": -2.5, "range": "0.72 eV, 25% of their mean size (0.36 eV without RPBE)", "signs": "agree"}, "in_rev-vdW-DF2": {"bonded": "P to 4 Rh", "bonds_to_the_slab_Å": {"P1–Rh(s)": [2.29, 2.29, 2.3, 2.3]}, "bader_charge_e": 0.07, "work_function_eV": {"clean": 5.37, "with_it": 5.39}, "d_band_centre_of_the_bonded_atoms_when_clean_eV": -1.69, "largest_move_of_a_slab_atom_Å": 0.1, "wavenumbers_cm-1": "269 275 275", "structure_Å": "P1 0.00 0.00 1.29; Rh(s) -1.38 1.38 0.08; Rh(s) -1.38 -1.38 0.08; Rh(s) 1.38 1.38 0.08; Rh(s) 1.38 -1.38 0.08"}, "run_times": ["a search for a fragment's poses with the learned potential PET-MAD (81 atoms): 58 s on 16 vCPUs (Intel Xeon).", "relaxations with a learned potential, and not DFT (81 atoms): 4 s on one shared H100.", "rev-vdW-DF2 relaxation of a slab, 2 runs (80 to 81 atoms): 67 to 68 s each on 16 vCPUs (AMD EPYC, Intel Xeon).", "rev-vdW-DF2 single point on a slab, with a search for lower electronic states, 3 runs (80 to 81 atoms): 26 to 2,040 s each on 16 vCPUs (AMD EPYC, Intel Xeon).", "r²SCAN+rVV10 single point on a slab, with a search for lower electronic states, 2 runs (80 to 81 atoms): 189 to 309 s each on 16 vCPUs (AMD EPYC, Intel Xeon).", "optB88-vdW single point on a slab, with a search for lower electronic states, 2 runs (80 to 81 atoms): 98 to 105 s each on 16 vCPUs (Intel Xeon).", "RPBE single point on a slab, with a search for lower electronic states, 2 runs (80 to 81 atoms): 41 to 92 s each on 16 vCPUs (Intel Xeon).", "rev-vdW-DF2 force constants of an adsorbate by finite differences in the DFT code (81 atoms): 229 s on 16 vCPUs (Intel Xeon)."]}